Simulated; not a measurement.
{"formula": "KOH", "space_group": "P2_1/c", "property": "phonon spectrum", "method": {"name": "harmonic phonons by finite displacements in r²SCAN", "program": "The DFT code for the forces and phonopy 4.13 for the interpolation, with our own scripts for the force constants and sums", "known_error": "In our tests of r²SCAN on insulators without moments, the highest optical frequency at Γ, without any longitudinal shift, was typically 1.3% from the measured one (91 crystals) and the entropy at 298 K 1.2% (62), with nine in ten within about 6 and 4%, but one soft polar mode was 30% too low."}, "notes": ["The force constants are from frozen waves at 10 distinct wavevectors, on a superlattice that is at least 13 Å across.", "The LO–TO splitting is from Born charges and ε∞ found by perturbation theory with r²SCAN.", "The optical frequencies at Γ are without the shift of the longitudinal modes.", "The sums over the modes are given whether or not the crystal survives to each temperature, and leave out anharmonicity and thermal expansion.", "An instability between the calculated wavevectors could be missed, as could a weak one to a uniform strain.", "The Debye temperature is that of a Debye spectrum with the same mean frequency, and can lie far from the usual one, which rests on the sound waves.", "The dispersion's lines are in the reciprocal axes of the conventional cell, and run from Γ up to the wave that doubles the primitive cell. A point with * is interpolated, which is least sure for the lowest branches, and can make a real mode imaginary. At ζ = 0 the longitudinal modes have their shift for that direction.", "Wavevectors q are in the reciprocal axes of the conventional cell.", "The remaining notes are on the crystal's structure and ground state.", "The gap in r²SCAN is typically 20 to 30% too narrow, by our tests."], "caution": "Some of these results are doubtful; see the notes after them.", "structure": {"cell": {"a": 5.607, "b": 3.966, "c": 7.843, "beta": 110.81}, "sites": [["K", "4e", 0.2202, 0.2486, 0.4307], ["O", "4e", 0.2889, 0.7309, 0.1992], ["H", "4e", 0.4319, 0.6128, 0.733]], "relaxed_in": "r²SCAN", "starting_structure": "a measured one, of the deuterated compound, from the Crystallography Open Database"}, "values": {"has_imaginary_modes": null, "highest_frequency_cm-1": 3596, "optical_frequencies_at_gamma_cm-1": [66, 94, 95, 105, 112, 122, 127, 157, 157, 161, 163, 170, 172, 176, 177, 221, 233, 238, 244, 244, 258, 707, 707, 792, 794, 882, 916, 1007, 1028, 3528, 3528, 3577, 3580], "highest_longitudinal_frequency_at_gamma_cm-1": 3596, "frequencies_at_zone_boundary_cm-1": {"q = (1/2, 0, 0)": [16, 68, 74, 92, 94, 100, 100, 105, 112, 128, 146, 153, 155, 161, 176, 178, 178, 218, 221, 238, 241, 258, 258, 293, 708, 711, 791, 795, 884, 916, 1007, 1026, 3528, 3529, 3577, 3596], "q = (0, 0, 1/2)": [47, 47, 69, 69, 101, 101, 118, 118, 123, 123, 139, 139, 167, 167, 175, 175, 178, 178, 230, 230, 247, 247, 293, 293, 707, 707, 793, 793, 909, 909, 1018, 1018, 3528, 3528, 3579, 3579], "q = (1/2, 1/2, 0)": [78, 78, 89, 89, 109, 109, 115, 115, 138, 138, 144, 144, 151, 151, 172, 172, 188, 188, 194, 194, 263, 263, 292, 292, 839, 839, 852, 852, 860, 860, 868, 868, 3557, 3557, 3560, 3560], "q = (1/2, 1/2, 1/2)": [81, 81, 84, 84, 112, 112, 115, 115, 144, 144, 148, 148, 169, 169, 171, 171, 182, 182, 185, 185, 272, 272, 280, 280, 847, 847, 848, 848, 861, 861, 864, 864, 3558, 3558, 3559, 3559], "q = (1/2, 0, 1/2)": [82, 82, 88, 88, 92, 92, 106, 106, 121, 121, 133, 133, 169, 169, 177, 177, 194, 194, 219, 219, 255, 255, 283, 283, 709, 709, 794, 794, 904, 904, 1015, 1015, 3528, 3528, 3585, 3585], "q = (0, 1/2, 0)": [91, 91, 108, 108, 115, 115, 119, 119, 142, 142, 146, 146, 152, 152, 171, 171, 192, 192, 196, 196, 254, 254, 277, 277, 840, 840, 857, 857, 861, 861, 871, 871, 3557, 3557, 3561, 3561], "q = (0, 1/2, 1/2)": [96, 96, 98, 98, 113, 113, 116, 116, 150, 150, 160, 160, 168, 168, 172, 172, 181, 181, 186, 186, 260, 260, 268, 268, 846, 846, 849, 849, 864, 864, 871, 871, 3558, 3558, 3559, 3559]}, "dispersion_cm-1": {"(ζ, 0, 0)": {"ζ = 0": [0, 0, 0, 66, 93, 95, 105, 112, 122, 127, 157, 157, 161, 163, 172, 176, 177, 221, 233, 238, 243, 244, 258, 302, 707, 707, 792, 794, 882, 916, 1007, 1034, 3528, 3528, 3577, 3596], "ζ = 1/4*": [13, 42, 66, 67, 78, 105, 112, 112, 115, 127, 155, 157, 158, 161, 173, 178, 179, 214, 224, 237, 245, 252, 259, 298, 707, 708, 792, 795, 883, 917, 1007, 1030, 3528, 3528, 3577, 3596], "ζ = 1/2": [16, 68, 74, 92, 94, 100, 100, 105, 112, 128, 146, 153, 155, 161, 176, 178, 178, 218, 221, 238, 241, 258, 258, 293, 708, 711, 791, 795, 884, 916, 1007, 1026, 3528, 3529, 3577, 3596]}, "(0, ζ, 0)": {"ζ = 0": [0, 0, 0, 66, 94, 95, 105, 112, 122, 127, 157, 157, 161, 163, 170, 176, 177, 219, 233, 233, 243, 244, 258, 305, 707, 738, 792, 794, 882, 916, 1007, 1028, 3528, 3547, 3577, 3580], "ζ = 1/4*": [65, 66, 90, 94, 95, 95, 110, 113, 137, 141, 141, 149, 155, 164, 169, 175, 177, 201, 224, 226, 242, 255, 260, 294, 753, 772, 807, 816, 871, 901, 961, 976, 3538, 3551, 3571, 3574], "ζ = 1/2": [91, 91, 108, 108, 115, 115, 119, 119, 142, 142, 146, 146, 152, 152, 171, 171, 192, 192, 196, 196, 254, 254, 277, 277, 840, 840, 857, 857, 861, 861, 871, 871, 3557, 3557, 3561, 3561]}, "(0, 0, ζ)": {"ζ = 0": [0, 0, 0, 66, 93, 95, 106, 112, 122, 127, 157, 157, 161, 163, 171, 172, 177, 221, 233, 238, 243, 244, 258, 310, 707, 707, 792, 794, 901, 916, 1007, 1029, 3528, 3528, 3577, 3582], "ζ = 1/4*": [23, 36, 55, 71, 90, 94, 115, 115, 123, 124, 147, 154, 162, 164, 171, 173, 177, 204, 231, 232, 245, 247, 274, 306, 707, 707, 792, 794, 903, 914, 1010, 1026, 3528, 3528, 3577, 3581], "ζ = 1/2": [47, 47, 69, 69, 101, 101, 118, 118, 123, 123, 139, 139, 167, 167, 175, 175, 178, 178, 230, 230, 247, 247, 293, 293, 707, 707, 793, 793, 909, 909, 1018, 1018, 3528, 3528, 3579, 3579]}}, "density_of_states": {"bin_width_cm-1": 200, "percent_of_modes": [51, 16, 0, 6, 15, 2, 0, 0, 0, 0, 0, 0, 0, 0, 0, 0, 0, 11]}, "mean_frequency_cm-1": 692, "mean_frequency_by_element_cm-1": {"K": 127, "O": 270, "H": 1680}, "debye_temperature_of_the_mean_frequency_K": 1328, "widest_gap_cm-1": 2494, "branch_groups": [{"branches": 24, "range_cm-1": [0, 311], "kinetic_energy_percent": {"K": 50, "O": 48}}, {"branches": 8, "range_cm-1": [706, 1034], "kinetic_energy_percent": {"H": 98}}, {"branches": 4, "range_cm-1": [3528, 3596], "kinetic_energy_percent": {"H": 94}}], "zero_point_energy_meV_per_atom": 128.7, "vibrational_free_energy_meV_per_atom": {"50 K": 128, "100 K": 126, "200 K": 113, "298 K": 92, "600 K": -3, "1000 K": -179}, "vibrational_entropy_J_per_K_mol_atoms": {"50 K": 2.2, "100 K": 7.7, "200 K": 16.9, "298 K": 23.3, "600 K": 36.6, "1000 K": 47.4}, "isochoric_heat_capacity_J_per_K_mol_atoms": {"50 K": 4.9, "100 K": 10.9, "200 K": 15.2, "298 K": 17.3, "600 K": 20.4, "1000 K": 21.9}, "isochoric_specific_heat_at_298_K_J_per_g_K": 0.926, "mean_on_site_force_constant_N_per_m": {"K": 45, "O": 290, "H": 264}, "rms_displacement_along_one_axis_at_298_K_Å": null, "rms_displacement_along_one_axis_at_0_K_Å": null, "rms_displacement_by_axis_at_298_K_Å": null}, "measured": ["Measured on KOH (P21/m): heat capacity 64.9 J/(mol K) (298 K).", "Measured on KOH (monoclinic, P21/m): standard entropy 26.3 J/(K·mol of atoms) (298.15 K).", "Measured on KOH (P21/m): standard entropy 81.24 J/(mol K), or 27.08 J/(K·mol of atoms) (powder, 298.15 K, adiabatic calorimetry).", "Measured on KOH (P21/m): standard entropy 79.3 J/(mol K) (298 K)."], "ground_state": {"method": "r²SCAN", "program": "dft", "energy_above_hull_meV_per_atom": 0, "magnetic_order": "none"}, "notes_on_the_results": {"notes": ["The zone's boundary is listed only where a wave doubles the cell. The softest mode there has 51% of its kinetic energy on K and 48% on O, and moves the atoms mostly along c. O moves furthest.", "A mode at Γ or on the zone's boundary is too soft, beside the calculation's noise, to be sure of its frequency or that it's real, so the displacements are unsettled and may be far off, and the sums at 50 to 200 K are less sure than the rest."]}, "run_times": {"this_property": ["r²SCAN single point, 82 runs: from 7 s (12 atoms, 64 k-points) to 23 s (24 atoms, 32 k-points) on 4 vCPUs, summing to 23 min.", "r²SCAN single point, 36 runs (48 atoms, 16 k-points): 10 to 16 s each on 16 vCPUs (AMD EPYC), summing to 8.1 min.", "r²SCAN DFPT permittivity and Born charges with their ground state (12 atoms, 60 k-points, further k-points of its own for the field's response): 7 s on 16 vCPUs (AMD EPYC).", "phonopy, phonon spectrum and thermal properties from given force constants (12 atoms): 3 s on 4 vCPUs (AMD EPYC).", "phonopy, phonon density of states from given force constants (12 atoms): 2 s on 4 vCPUs (AMD EPYC).", "phonopy, phonon dispersion from given force constants (12 atoms): 2 s on 4 vCPUs (AMD EPYC).", "Together these used 3.7 vCPU-hours."]}}